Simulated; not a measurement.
{"material": "amorphous Nb₆₇Ta₁₄Ga₁₀Ti₉ oxide", "family": "optical oxide films and glasses", "design": {"base": "Nb", "second": "Ti", "second_percent": 9, "third": "Ga", "third_percent": 10, "fourth": "Ta", "fourth_percent": 14}, "nominal_atomic_percent": {"Ga": 2.98, "Nb": 19.97, "O": 70.19, "Ta": 4.17, "Ti": 2.68}, "method": "One cell of this glass, which learned potentials quenched from the melt and DFT then relaxed. One cell's values scatter about the glass's. Springs kept the hot anions from pairing. So fast a quench leaves more disorder than a real glass has, and the composition may really crystallise or unmix. VASP then calculated the cells in r²SCAN+rVV10 at one k-point, without spin. A cell counts as relaxed if no force is over 0.15 eV/Å. A learned potential proposes how the ions follow a strain or a field, and directions in which it slides are pinned. That can leave one cell's modulus a fifth too high. The moduli are Voigt's averages, an upper bound. Neighbours are counted within 1.32 times the cation's usual distance to its three nearest anions, and their means are over the cations. The mean bond length averages each kind of bond's median. The formation energy is from the elements' crystals and molecules, whose runs had their own cutoff and k-meshes, with no correction. The electrons' responses are plain r²SCAN's. The spectrum is of independent electrons on a finer mesh, with the empty bands raised by HSE06's shift. Tauc's line is fitted where α is 30,000 to 200,000 per cm, and no gap is given where it ends well below the cells' lowest transitions. The index is at 633 nm, from ε∞ in a finite field, with that spectrum's dispersion.", "check_against_measurements": {"summary": "Against measurements on dense films and bulk glasses of oxides and oxynitrides, this method's mean error, and its root-mean-square error in a change, were: density 1% low and 5% (45 cases); Young's modulus 18% low and 21% (29 cases); index 1% high and 3% (34 cases); dielectric constant κ 3% low and 37% (76 cases); Tauc gap 13% low and 23% (31 cases, and 1 with no value). Over amorphous materials of all sorts, they were 1% high and 2% for 50 bond lengths, and 1% high and 13% for 53 coordination numbers. No formation energy or thermal conductivity was compared.", "properties": {"density": {"bar": "met", "least_change_taken_as_resolved": "12%"}, "Young's modulus": {"bar": "missed, with an error in a change of 21% (23% among films), against a bar of 11% and 64% for predicting no change", "least_change_taken_as_resolved": "26%"}, "refractive index": {"bar": "missed, with an error in a change of 4.1% among films, against a bar of 3.5% and 19% for predicting no change", "least_change_taken_as_resolved": "7%"}, "dielectric constant κ": {"bar": "missed, with an error in a change of 37% (45% among films), against a bar of 15% and 90% for predicting no change", "least_change_taken_as_resolved": "57%"}, "Tauc gap": {"bar": "missed, with an error in a change of 23%, against a bar of 9% and 39% for predicting no change", "least_change_taken_as_resolved": "26%"}, "mean bond length": {"bar": "missed, with an error in a change of 2.7% among films, against a bar of 2% and 22% for predicting no change", "least_change_taken_as_resolved": "4%"}, "mean coordination number": {"bar": "missed, with an error in a change of 13% (15% among films), against a bar of 10% and 69% for predicting no change", "least_change_taken_as_resolved": "17%"}}}, "atoms_in_the_cell": {"Ga": 3, "Nb": 19, "O": 68, "Ta": 4, "Ti": 3}, "density_g_per_cm3": 4.487, "youngs_modulus_gpa": 79.97, "mean_coordination": 5.276, "mean_bond_length_angstrom": 1.929, "formation_energy_ev_per_atom": -2.843, "static_dielectric_constant": 19.694, "refractive_index": 2.093, "tauc_gap_ev": 4.339, "bulk_modulus_gpa": 56.59, "shear_modulus_gpa": 31.622, "electronic_dielectric_constant": 4.168, "hse06_gap_between_levels_at_gamma_ev": 4.387, "failures": [], "structure_from_the_learned_potential": {"cubic_cell_side_angstrom": 11.344, "positions_angstrom": {"Ga": [[2.857, 0.268, 0.79], [9.908, 0.184, 5.584], [1.244, 2.558, 10.475]], "Nb": [[7.944, 3.532, 1.595], [5.392, 10.362, 7.022], [9.883, 0.065, 9.125], [3.527, 5.648, 1.822], [6.934, 6.929, 1.976], [10.997, 7.274, 3.003], [3.591, 8.742, 3.881], [5.901, 10.786, 10.921], [9.464, 3.346, 4.563], [2.685, 2.788, 6.023], [0.388, 3.85, 2.304], [8.954, 5.885, 7.346], [10.714, 2.658, 7.772], [3.545, 7.351, 7.449], [5.645, 3.397, 3.893], [5.616, 4.33, 7.526], [10.909, 10.072, 0.89], [7.081, 1.196, 8.487], [5.6, 3.337, 10.944]], "O": [[7.32, 4.954, 7.873], [4.188, 2.336, 4.533], [2.568, 1.448, 10.858], [0.412, 3.354, 0.579], [10.224, 2.117, 5.897], [10.08, 8.642, 11.224], [3.921, 8.011, 5.493], [1.906, 4.077, 9.658], [2.078, 1.122, 5.158], [1.186, 2.733, 7.221], [11.063, 10.948, 10.542], [11.146, 11.058, 4.306], [0.733, 2.117, 3.03], [8.788, 4.462, 5.801], [3.279, 0.714, 2.583], [9.763, 3.51, 2.545], [1.176, 11.057, 1.549], [3.255, 6.734, 9.17], [1.886, 6.836, 6.82], [4.003, 4.137, 0.414], [9.082, 9.889, 5.778], [7.789, 7.909, 0.669], [11.024, 5.765, 2.001], [10.669, 0.125, 7.441], [11.128, 1.9, 9.482], [4.183, 10.455, 0.155], [8.065, 5.49, 2.003], [4.818, 5.986, 7.12], [5.35, 6.363, 1.221], [2.257, 4.476, 5.471], [5.581, 1.503, 10.978], [8.0, 0.326, 9.944], [6.029, 3.845, 5.727], [8.286, 1.718, 1.402], [6.757, 9.223, 10.12], [3.288, 7.34, 2.677], [6.804, 10.85, 1.146], [2.139, 4.594, 2.607], [6.888, 0.446, 6.809], [6.693, 7.616, 3.684], [6.03, 3.296, 1.734], [8.746, 6.887, 9.088], [2.536, 6.162, 0.358], [7.408, 3.899, 11.096], [4.418, 11.187, 5.718], [0.937, 7.027, 4.326], [4.765, 4.889, 3.393], [6.166, 1.147, 3.39], [7.667, 10.035, 3.619], [9.381, 7.757, 3.772], [8.918, 1.753, 8.192], [4.879, 9.992, 3.376], [8.873, 1.164, 4.129], [6.469, 9.157, 6.161], [5.572, 11.245, 8.848], [8.219, 7.166, 6.263], [9.545, 10.78, 1.808], [11.102, 4.4, 4.49], [10.702, 6.172, 6.579], [4.838, 4.564, 9.503], [9.25, 9.642, 8.972], [7.61, 3.453, 3.66], [10.13, 4.296, 8.169], [2.181, 9.902, 3.958], [4.141, 9.142, 7.852], [0.328, 8.624, 1.959], [6.231, 2.8, 8.807], [4.041, 2.999, 7.227]], "Ta": [[7.903, 0.29, 2.715], [8.491, 8.356, 10.209], [1.332, 0.373, 3.598], [7.987, 8.654, 4.961]], "Ti": [[4.566, 0.434, 3.874], [3.134, 5.174, 10.215], [0.853, 5.79, 5.659]]}}, "structure_relaxed_by_dft": {"cubic_cell_side_angstrom": 11.329, "positions_angstrom": {"Ga": [[2.86, 0.276, 0.799], [9.85, 0.172, 5.586], [1.267, 2.567, 10.443]], "Nb": [[7.968, 3.541, 1.56], [5.382, 10.351, 7.026], [9.856, 0.073, 9.139], [3.526, 5.63, 1.809], [6.904, 6.923, 1.974], [10.974, 7.253, 3.014], [3.602, 8.723, 3.872], [5.903, 10.76, 10.898], [9.436, 3.312, 4.549], [2.702, 2.782, 5.99], [0.398, 3.839, 2.309], [8.958, 5.856, 7.337], [10.705, 2.673, 7.759], [3.524, 7.354, 7.445], [5.663, 3.402, 3.887], [5.598, 4.337, 7.522], [10.895, 10.057, 0.911], [7.065, 1.21, 8.489], [5.607, 3.341, 10.935]], "O": [[7.309, 4.947, 7.86], [4.183, 2.362, 4.52], [2.598, 1.455, 10.831], [0.442, 3.34, 0.58], [10.183, 2.096, 5.919], [10.053, 8.637, 11.23], [3.88, 8.009, 5.5], [1.915, 4.092, 9.615], [2.091, 1.104, 5.153], [1.168, 2.797, 7.164], [11.032, 10.942, 10.559], [11.121, 11.032, 4.328], [0.719, 2.106, 3.046], [8.788, 4.429, 5.802], [3.276, 0.728, 2.593], [9.754, 3.494, 2.529], [1.173, 11.056, 1.557], [3.247, 6.759, 9.174], [1.885, 6.77, 6.821], [3.992, 4.14, 0.42], [9.053, 9.844, 5.772], [7.773, 7.888, 0.671], [11.006, 5.75, 2.001], [10.602, 0.107, 7.444], [11.15, 1.888, 9.447], [4.184, 10.446, 0.159], [8.032, 5.479, 2.028], [4.803, 5.995, 7.122], [5.344, 6.357, 1.177], [2.315, 4.462, 5.398], [5.603, 1.5, 10.939], [7.971, 0.3, 9.953], [6.02, 3.844, 5.711], [8.274, 1.719, 1.385], [6.746, 9.195, 10.105], [3.32, 7.33, 2.66], [6.793, 10.831, 1.156], [2.143, 4.589, 2.612], [6.904, 0.459, 6.812], [6.617, 7.628, 3.681], [6.04, 3.292, 1.693], [8.773, 6.863, 9.063], [2.514, 6.168, 0.358], [7.419, 3.908, 11.05], [4.421, 11.212, 5.733], [0.954, 6.992, 4.313], [4.796, 4.893, 3.36], [6.157, 1.175, 3.387], [7.658, 10.028, 3.624], [9.329, 7.72, 3.756], [8.896, 1.772, 8.237], [4.883, 9.996, 3.39], [8.845, 1.169, 4.131], [6.435, 9.146, 6.142], [5.572, 11.23, 8.842], [8.198, 7.128, 6.247], [9.527, 10.771, 1.826], [11.092, 4.369, 4.474], [10.688, 6.128, 6.537], [4.846, 4.595, 9.505], [9.229, 9.628, 8.971], [7.616, 3.453, 3.636], [10.118, 4.306, 8.202], [2.185, 9.881, 3.929], [4.12, 9.148, 7.843], [0.325, 8.608, 1.98], [6.214, 2.818, 8.792], [4.042, 3.0, 7.22]], "Ta": [[7.876, 0.284, 2.696], [8.49, 8.329, 10.188], [1.322, 0.355, 3.599], [7.951, 8.61, 4.95]], "Ti": [[4.565, 0.444, 3.885], [3.131, 5.197, 10.2], [0.874, 5.737, 5.636]]}}, "run_times": ["melt and quench on the learned potential PET-MAD-S 1.6 (with VASP's single points, to correct its pressure), 6 runs (97 to 104 atoms): 7,212 to 10,035 s each on 4 vCPUs (AMD EPYC).", "r²SCAN+rVV10 relaxation in VASP, 6 runs (97 to 104 atoms): 1,826 to 6,166 s each on 16 vCPUs (AMD EPYC).", "r²SCAN response to a field in VASP, 4 runs (97 to 101 atoms): 1,772 to 3,646 s each on 16 vCPUs (AMD EPYC, Intel Xeon).", "r²SCAN response to a field in VASP (again, by damped steps, as the Born charges had missed their sum rule), 3 runs (97 atoms): 3,433 to 6,212 s each on 16 vCPUs (AMD EPYC, Intel Xeon).", "r²SCAN+rVV10 force constants in VASP, 4 runs (97 to 101 atoms): 1,292 to 2,067 s each on 16 vCPUs (AMD EPYC, Intel Xeon).", "r²SCAN+rVV10 elastic constants in VASP, 5 runs (97 to 104 atoms): 2,087 to 3,314 s each on 16 vCPUs (AMD EPYC, Intel Xeon).", "HSE06 levels in VASP, 4 runs (97 to 101 atoms): 262 to 515 s each on 16 vCPUs (AMD EPYC, Intel Xeon).", "r²SCAN optical spectrum in VASP, 4 runs (97 to 101 atoms): 1,072 to 1,886 s each on 16 vCPUs (AMD EPYC).", "r²SCAN+rVV10 elastic constants in VASP, with no result: 2,626 s on 16 vCPUs (AMD EPYC)."]}